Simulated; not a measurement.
{"formula": "LiLuCl4", "space_group": "P2/c", "property": "effective masses", "method": {"name": "r²SCAN+rVV10 without spin–orbit coupling or phonons, as the bare bands' conductivity masses, averaged over each edge's carriers at 300 K", "program": "The DFT code and BoltzTraP2 26.3.1", "known_error": "We have no test on bands as narrow as its holes', whose masses depend strongly on the functional, and whose real carriers often hop as small polarons, while in our tests the electrons' masses of 12 semiconductors were 8% off HSE06's."}, "notes": ["A carrier's mass is the harmonic mean over directions.", "The distance to the next band is the least at one k-point, among the states within 0.1 eV of the edge.", "Coordinates of k are in the reciprocal axes of the conventional cell.", "The remaining notes are on the crystal's structure and ground state.", "The gap of a halide in r²SCAN+rVV10 is typically 25 to 35% too narrow, by our tests."], "caution": "The crystal's structure or ground state is in some doubt; see the notes after the results.", "values": {"electron_mass_mₑ": 1.6, "electron_masses_by_direction_mₑ": {"at 3° from c": 0.9, "along b": 2.0, "at 3° from the normal to the bc plane": 3.6}, "electron_density_of_states_mass_mₑ": 2.6, "effective_density_of_conduction_states_at_300_K_per_cm3": 1e+20, "conduction_bottom_at": "near k = (0.05, 0, 0.45)", "distance_to_the_next_conduction_band_eV": 0.0, "hole_mass_mₑ": 3.4, "hole_masses_by_direction_mₑ": {"at 12° from a": 1.5, "at 12° from the normal to the ab plane": 6.5, "along b": 24}, "hole_density_of_states_mass_mₑ": 4.6, "effective_density_of_valence_states_at_300_K_per_cm3": 2.5e+20, "valence_top_at": "Γ", "distance_to_the_next_valence_band_eV": 0.1}, "structure": {"cell": {"a": 5.931, "b": 7.297, "c": 6.428, "beta": 91.3}, "sites": [["Li", "2e", 0, 0.1175, 0.25], ["Lu", "2f", 0.5, 0.658, 0.25], ["Cl", "4g", 0.2373, 0.1163, 0.5759], ["Cl", "4g", 0.2595, 0.387, 0.0783]], "relaxed_in": "r²SCAN+rVV10", "starting_structure": "a calculated one, made by putting other elements into a structure from the Materials Project or the Crystallography Open Database and relaxing it with the learned potential PET-OMat"}, "ground_state": {"method": "r²SCAN+rVV10", "program": "dft", "energy_above_hull_meV_per_atom": 5, "magnetic_order": "none"}, "notes_on_the_results": {"notes": ["The remaining notes are on the crystal's structure and ground state.", "The crystal's relaxation moved far from the starting structure."]}, "run_times": {"this_property": ["r²SCAN+rVV10 single point with band energies, 6 runs (12 atoms, 36 k-points): from 6 s (bands at 95 k-points) to 24 s (bands at 320 k-points) on 16 vCPUs, summing to 87 s.", "r²SCAN+rVV10 single point with band energies (12 atoms, 36 k-points, bands at 1 k-point): 9 s on 4 vCPUs (Intel Xeon).", "BoltzTraP2, band interpolation and Boltzmann transport (12 atoms, 8 bands, 657 irreducible k-points): 25 s on 4 vCPUs (AMD EPYC).", "Together these used 25 vCPU-minutes."]}}